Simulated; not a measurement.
{"formula": "CaGdCuS3", "space_group": "Cmcm", "property": "Mössbauer parameters", "of": {"nucleus": "155Gd"}, "method": {"name": "r²SCAN", "program": "dft", "known_error": "In our tests its isomer shifts missed 17 measured ones by 0.02 mm/s on average, of a range of 0.7."}, "notes": ["The parameters are for atoms at rest. Velocities are for the γ ray of 86.5 keV. The coupling is eQVzz, for the ground level's tabulated quadrupole moment Q of +1270 mb (Stone, IAEA, INDC(NDS)-0833, 2021).", "The isomer shift is against a source in SmPd₃, from the density at the nucleus by a straight line that is fitted to the measured shifts of 17 sites. Thirteen of those sites are in closely related silicides, and none is in an oxide. In our tests on three metals, Vzz was 0.4 to 1.6 times the measured one.", "Spin–orbit coupling is left out, which can move the gradients at and beside Gd. In our tests it moved some heavy elements' by next to nothing, and Bi's in Bi₂Se₃ by over half.", "The gradients are those of the magnetic state, whose order, uneven filling of the orbitals or slight distortion can give a site a gradient or an asymmetry that the structure's symmetry forbids.", "The remaining notes are on the crystal's structure and ground state.", "The gap in r²SCAN is typically 20 to 30% too narrow, by our tests.", "r²SCAN can choose the wrong magnetic order, or give one to a crystal that really has none."], "caution": "The crystal's structure or ground state is in some doubt; see the notes after the results.", "structure": {"cell": {"a": 3.865, "b": 12.571, "c": 10.37}, "sites": [["Ca", "4c", 0, 0.2461, 0.25], ["Gd", "4a", 0, 0, 0], ["Cu", "4c", 0, 0.5231, 0.25], ["S", "4c", 0, 0.9145, 0.25], ["S", "8f", 0, 0.3591, 0.5791]], "relaxed_in": "r²SCAN", "starting_structure": "a calculated one from the Alexandria database"}, "values": {"sites": {"Gd": {"isomer_shift_mm_per_s": 0.54, "quadrupole_coupling_mm_per_s": 2.3, "Vzz_1e21_V_per_m2": 5.22, "asymmetry": 0.23, "Vzz_axis": "at 81° to its shortest bond (to S)"}}}, "ground_state": {"method": "r²SCAN", "program": "dft", "energy_above_hull_meV_per_atom": 8, "magnetic_order": "antiferromagnetic", "kind_of_order_is_decided_in_this_method": false}, "notes_on_the_results": {"notes": ["No hyperfine field is given, since in our tests at Eu and Gd its contact part was 3 to 8 times the whole measured field.", "The remaining notes are on the crystal's structure and ground state.", "The magnetic order is undecided, since the lowest states are too close to rank with confidence.", "The gap depends on the order: in r²SCAN and on the same k-points, another state, with a net moment of 7.0 μB per formula unit, has a gap that is 0.23 eV narrower."]}, "run_times": {"this_property": ["r²SCAN single point with electric field gradients (12 atoms, 180 k-points, spin-polarised): 38 s on 16 vCPUs (Intel Xeon)."]}}